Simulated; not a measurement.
{"series": "Knocking Hf, kicked with any ligands of its own, off bare monoclinic HfO₂(-111), along the normal, after a modification (added HBr)", "what_changes": "the coverage, and with it the site", "about": "These values are gathered from the members' own records, and the series may have further members that aren't given here. A pair of members is compared in the methods that have both. The methods disagree on it if two put it in opposite orders, each by more than any stated margin, and it's otherwise too close to tell if one is within that margin. Signs are counted likewise. A percentage is null where the mean size is within the margin. Agreement between methods doesn't show that they're right.", "quantities": [{"quantity": "the least kick that takes it off, in eV", "methods_and_checks": ["Molecular dynamics in r²SCAN in VASP, on few k-points, with each threshold found to within 3%. Where surfaces are compared, each has one site, chosen for its few bonds to the host, and beside a foreign atom if any is. It needn't be the easiest site. A group's atoms all get the same velocity, and the threshold for a recoil of just one of them could be quite different. A sample was searched again in other functionals. Three thresholds in r²SCAN were checked against electron-beam damage. A threshold's largest part is the energy to free an atom, which was checked by 24 elements' cohesive energies, without zero-point or spin–orbit terms. In r²SCAN those are a mean of 0.36 eV (6%) off, and the differences between elements 0.51 eV (25%), of which 94% have the right sign. The three thresholds meet the marks that were set beforehand, and those differences miss theirs, of 20%. Neither check has a surface of this sort, so it's unchecked."], "members": [{"member": "none: Hf from atom 96, with 6 bonds to O", "note": "HfO₂ leaves. Its own record lists doubts.", "r²SCAN": 16.9}, {"member": "1 in the cell, or 0.8 per nm²: Hf from atom 97, with 7 bonds to Br and O", "note": "HfBrO leaves.", "r²SCAN": 17.2}, {"member": "9 in the cell, or 6.9 per nm²: HfBr from atom 79, with 6 bonds to Br and O", "note": "HfBr₂(OH)₂ leaves. Its own record lists doubts.", "r²SCAN": 18.1}]}, {"quantity": "the frozen removal energy, in eV", "methods_and_checks": ["In VASP, on few k-points. The energy to take the kicked atoms far away with every atom frozen, theirs and the slab's, as single points on the r²SCAN structure. The slab and the free atoms are each neutral, and each the lowest that a few starting spins led to. The other methods start from r²SCAN's electronic states, and only rVV10 has long-range dispersion. Nothing relaxes, so it's more than a desorption energy. It can't be measured."], "members": [{"member": "none: Hf from atom 96, with 6 bonds to O", "note": "Its own record lists doubts.", "r²SCAN": 24.62, "r²SCAN+rVV10": 24.94, "PBEsol": 24.7, "RPBE": 22.29, "HSE06": 24.69}, {"member": "1 in the cell, or 0.8 per nm²: Hf from atom 97, with 7 bonds to Br and O", "r²SCAN": 24.66, "r²SCAN+rVV10": 24.99, "PBEsol": 24.59, "RPBE": 22.27, "HSE06": 24.75}, {"member": "9 in the cell, or 6.9 per nm²: HfBr from atom 79, with 6 bonds to Br and O", "note": "Its own record lists doubts.", "r²SCAN": 20.33, "r²SCAN+rVV10": 20.86, "PBEsol": 20.15, "RPBE": 17.53, "HSE06": 20.36}], "agreement": {"margin": 0.1, "all methods": {"on_each_member's_sign": {"agree": 3, "disagree": 0}, "on_each_pair's_order": {"agree": 2, "disagree": 0, "too_close_to_tell": 1}}, "r²SCAN+rVV10 against r²SCAN": {"on_each_member's_sign": {"agree": 3, "disagree": 0}, "on_each_pair's_order": {"agree": 2, "disagree": 0, "too_close_to_tell": 1}, "mean_difference": 0.393, "mean_absolute_difference_as_percent_of_the_mean_size": 1.7, "mean_absolute_difference_in_changes_between_members_as_percent_of_their_mean_size": 4.8}, "PBEsol against r²SCAN": {"on_each_member's_sign": {"agree": 3, "disagree": 0}, "on_each_pair's_order": {"agree": 2, "disagree": 0, "too_close_to_tell": 1}, "mean_difference": -0.0567, "mean_absolute_difference_as_percent_of_the_mean_size": 0.5, "mean_absolute_difference_in_changes_between_members_as_percent_of_their_mean_size": 6.0}, "RPBE against r²SCAN": {"on_each_member's_sign": {"agree": 3, "disagree": 0}, "on_each_pair's_order": {"agree": 2, "disagree": 0, "too_close_to_tell": 1}, "mean_difference": -2.51, "mean_absolute_difference_as_percent_of_the_mean_size": 10.8, "mean_absolute_difference_in_changes_between_members_as_percent_of_their_mean_size": 10.9}, "HSE06 against r²SCAN": {"on_each_member's_sign": {"agree": 3, "disagree": 0}, "on_each_pair's_order": {"agree": 2, "disagree": 0, "too_close_to_tell": 1}, "mean_difference": 0.0633, "mean_absolute_difference_as_percent_of_the_mean_size": 0.3, "mean_absolute_difference_in_changes_between_members_as_percent_of_their_mean_size": 1.4}}}]}